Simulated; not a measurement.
{"formula": "La4AgGa2", "space_group": "R-3m", "property": "Bader charges", "method": {"name": "r²SCAN, with Bader's analysis of the density", "program": "our DFT code", "known_error": "In our tests on over 100 crystals, our DFT code's and VASP's mean charges of an element differed by 0.01 e in the median, and by about 0.3 e at most, in perchlorates, where our DFT code's match a calculation with all the electrons."}, "notes": ["Sites are numbered by element in the order of the structure's list, and are given only where an element's atoms differ by 0.05 e or more.", "A Bader charge is not an oxidation state: in a salt it's usually smaller, and in an alloy it also counts how the atoms share the space.", "Our own script averages the atoms' charges, and gives any maximum of the density on a bond between two like atoms of a non-metal or metalloid to those atoms.", "Electrons between the atoms, as in an electride, count as an atom's unless the density has a maximum there."], "caution": "The crystal's structure or ground state is in some doubt; see the notes after the results.", "values": {"mean_charges_e": {"La": 1.14, "Ag": -1.03, "Ga": -1.76}, "charges_of_unlike_sites_e": {"La1": 1.03, "La2": 1.24}, "mean_basin_volumes_Å3": {"La": 27.8, "Ag": 28.0, "Ga": 35.1}}, "structure": {"cell": {"a": 5.324, "c": 25.589}, "sites": [["La", "6c", 0, 0, 0.1279], ["La", "6c", 0, 0, 0.3798], ["Ag", "3a", 0, 0, 0], ["Ga", "6c", 0, 0, 0.2505]], "relaxed_in": "r²SCAN", "starting_structure": "a calculated one from the Alexandria database"}, "ground_state": {"method": "r²SCAN", "program": "our DFT code", "energy_above_hull_meV_per_atom": 73, "magnetic_order": "ferromagnetic", "kind_of_order_is_decided_in_this_method": false}, "notes_on_the_results": {"notes": ["The remaining notes are on the crystal's structure and ground state.", "The magnetic order is undecided, since the lowest states are too close to rank with confidence. DFT often gives a metal weak moments that the real one lacks, so this one's may not be real."]}, "run_times": {"this_property": ["Our DFT code, r²SCAN single point with Bader charges (7 atoms, 500 k-points, spin-polarised): 27 s on 16 vCPUs (AMD EPYC)."]}}